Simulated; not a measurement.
{"formula": "Sr3NiIr2O9", "space_group": "P-3m1", "property": "band gap", "method": {"name": "HSE06, without phonons or spin–orbit coupling", "program": "dft", "known_error": "In our tests HSE06 and r²SCAN disagreed on which magnets are half-metals, as on Co₂MnSi and Co₂FeSi, and we have no test of one spin's gap against measurement."}, "notes": ["HSE06 exaggerates a metal's splitting of the spins, and can make a half-metal of one that really has no such gap, or no moments.", "The calculation keeps the crystal's symmetry, so it could miss a gap that needs orbitals or charges to order, or atoms to pair.", "Spin–orbit coupling, which is left out, can open a gap in a partly filled 4d or 5d shell.", "An atomic sphere holds only a third to three quarters of a 4d or 5d ion's spin.", "The remaining notes are on the crystal's structure and ground state.", "The magnetic orders were compared without spin–orbit coupling, which is strong on Ir, and can change which is lowest.", "r²SCAN+U can choose the wrong magnetic order, or give one to a crystal that really has none."], "caution": "The crystal's structure or ground state is in some doubt; see the notes after the results.", "values": {"band_gap_eV": 0.0, "gap_of_one_spin_eV": 2.84, "sizes_of_the_largest_moments_within_atomic_spheres_μB": {"Ni": 1.72, "Ir": 0.91, "O": 0.23}}, "structure": {"cell": {"a": 5.575, "c": 6.844}, "sites": [["Sr", "1a", 0, 0, 0], ["Sr", "2d", "1/3", "2/3", 0.347], ["Ni", "1b", 0, 0, 0.5], ["Ir", "2d", "1/3", "2/3", 0.833], ["O", "3e", 0.5, 0, 0], ["O", "6i", 0.1704, 0.8296, 0.6721]], "relaxed_in": "r²SCAN+U (U = 2.4 eV on Ni)", "starting_structure": "a calculated one from the Alexandria database"}, "ground_state": {"method": "r²SCAN+U", "program": "dft", "energy_above_hull_meV_per_atom": 25, "band_gap_eV": 0.0, "band_gap_with_spin_orbit_eV": 0.0, "magnetic_order": "ferromagnetic"}, "notes_on_the_results": {"notes": ["It is a half-metal in HSE06: the majority spin has a gap of 2.84 eV, with the Fermi level about 1.2 eV above the gap's lower edge.", "In r²SCAN+U it is a half-metal too.", "The remaining notes are on the crystal's structure and ground state.", "The Ir ions lie on a symmetry axis and, by a rough count from the net moment, may have their d level partly filled, and no run started from a Jahn–Teller distortion that alternates from ion to ion. So r²SCAN+U could have missed a gap that needs such a distortion, or an order of the orbitals or charges.", "The crystal comes out as a metal with its U, which suits insulators: a U favours moments, and an order of charges or orbitals that would open a gap can be missed."]}, "run_times": {"this_property": ["HSE06 single point with band energies, 2 runs (15 atoms, 100 k-points, bands at 8 k-points, spin-polarised): 4.8 to 7.5 min each on 16 vCPUs (AMD EPYC).", "PBEsol+U single point, 4 runs (15 atoms, 18 k-points, spin-polarised): 12 to 20 s each on 4 vCPUs (AMD EPYC), summing to 61 s.", "PBEsol+U search for the lowest filling of the orbitals (15 atoms, 18 k-points, spin-polarised, light settings): 74 s on 4 vCPUs (AMD EPYC).", "Together these used 3.4 vCPU-hours."]}}